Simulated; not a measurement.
{"material": "Fm-3m LaS(100) on Pnma ZrGe(110)", "family": "joints between two conductors", "design": {"substrate": "ZrGe", "film": "LaS", "fit": 1}, "method": "One abrupt interface between two stoichiometric slabs in vacuum, at 0 K, with the film strained to the substrate. Indices are on the axes of each space group's standard setting. Each crystal was relaxed beforehand in r²SCAN+rVV10 in VASP. The learned potential PET-MAD ranked its faces and endings, and with D3 chose the arrangement, and but for magnetic metals and some other magnets set the film's thinning and inner displacements and each slab's far face, which DFT holds as they are. r²SCAN+rVV10 in our DFT code (PAW, 480 eV, dipole correction) relaxed up to 6 Å on each side of the interface, and the same atoms of each slab alone, for up to three pairs of endings. The values are those of the pair with the highest work of separation less the cost of its two cuts, which is the potential's less what the bare slabs gain in DFT.", "check_against_measurements": {"summary": "The works were compared with published values for 30 pairs. The 6 pairs of solid elements, whose values rest on estimated surface energies, were 0.27 J/m² off (root mean square), but the 24 of a metal on a carbide, nitride or boride, mostly measured as liquid drops and then raised by 28% (the median by which the solid metals' calculated surface energies exceed their liquids' measured surface tensions), were 1.3 J/m² too high on average, and their differences hardly beat predicting none (1.15 against 1.26 J/m²). The work functions of 41 faces, nearly all of elements, were 0.31 eV off, and 0.11 eV too low on average. Works between other compounds, and the distance, are unchecked. About a fifth of the library was added after this comparison: most of its magnets, ordered alloys and semimetals, every crystal of over 24 atoms, and those with Pr, Nd or a noble gas.", "properties": {"work of separation": {"bar": "missed, with an error in a change of 1.18 J/m², against a bar of 0.45 and 1.44 for predicting no change", "least_change_taken_as_resolved": "1.45 J/m²"}, "contact potential": {"bar": "missed, with an error in a change of 0.41 eV, against a bar of 0.30 and 0.82 for predicting no change", "least_change_taken_as_resolved": "0.45 eV"}}}, "warnings": ["Nothing tests how far the two crystals would react in time, or whether this interface could be grown. Other faces, endings or oxygen contents can give very different values."], "substrate": {"formula": "ZrGe", "space_group": "Pnma", "lattice_lengths_A": [7.081, 3.903, 5.399], "face": "(110)", "cells_in_the_ending": 1, "outer_planes_before_relaxing": "Zr, Ge at 0.4 Å, Ge at 0.8 Å, Zr at 1.2 Å", "on_the_relaxed_bare_face": "each element's outermost atom lies at a depth of 0.0 Å for Zr and 0.0 Å for Ge", "bare_work_function_eV": 3.7}, "film": {"formula": "LaS", "space_group": "Fm-3m", "lattice_lengths_A": [5.866, 5.866, 5.866], "face": "(100)", "cells_in_the_ending": 1, "outer_planes_before_relaxing": "LaS, LaS at 2.9 Å", "on_the_relaxed_bare_face": "each element's outermost atom lies at a depth of 0.0 Å for S and 0.3 Å for La", "note": "The lattice lengths are the unstrained crystal's, and the bare levels the strained film's.", "bare_work_function_eV": 2.05}, "fit": "8 cells of LaS(100) on 3 of ZrGe(110), with [011] along [1-10], in 131.0 Å² and 148 atoms; the film is strained by −2.4% and −2.5% in the plane and +0.9% along its normal", "values": {"work_of_separation_J_per_m2": 1.33, "shortest_distance_across_A": 2.67, "contact_potential_eV": -1.65}, "standard_errors": {"work_of_separation_J_per_m2": 0.03, "contact_potential_eV": 0.15, "shortest_distance_across_A": 0.01}, "definitions": {"work_of_separation_J_per_m2": "The energy to part the interface into two relaxed slabs, with the film still strained.", "shortest_distance_across_A": "The shortest distance between an atom of the substrate and one of the film.", "contact_potential_eV": "The film's work function less the substrate's, on the bare faces that join.", "standard_errors": "Rough allowances for tied endings, a field in a slab, charge in r²SCAN's bands or a semimetal's gap on the k-mesh. They aren't statistical, and leave out the method's own error."}, "search": ["the learned potential PET-MAD, with D3's dispersion, relaxed 32 placings of 2 pairs of endings, and has a work of separation of 1.44 J/m² for this one", "ZrGe ends, before relaxing and in one cell of its face, in Zr, Ge at 0.4 Å, Ge at 0.8 Å, Zr at 1.2 Å", "LaS ends, before relaxing and in one cell of its face, in LaS, LaS at 2.9 Å"], "other_endings": ["in the same DFT with ZrGe ending in Ge, Zr at 0.4 Å, Zr at 0.9 Å, Ge at 1.4 Å, which ranks 0.07 J/m² behind: contact potential −1.96 eV and work of separation 1.28 J/m², with a bare work function of 4.01 eV for ZrGe and S–Zr nearest across (its joined cell's furthest atom, of La, moved 0.85 Å)", "another pair of endings ties with the first, in this ranking or in the potential's alone, so its values could have come first"], "bonding": "shortest distance across 2.67 Å (S–Zr, the film's atom first); contacts within 1.17 times their covalent radii and 0.7 Å of both atoms' shortest: S–Zr 2.3 per nm² at 2.67–2.88 Å, La–Ge 9.2 per nm² at 2.97–3.75 Å, La–Zr 5.3 per nm² at 3.15–3.83 Å", "structure": {"cell_A": [[0.0, 8.085, 0.0], [-16.198, 0.0, 0.0], [0.0, 0.0, 35.84]], "symbols": "Zr Ge Ge Zr Zr Ge Ge Zr Zr Ge Ge Zr Zr Ge Ge Zr Zr Ge Ge Zr Zr Ge Ge Zr Zr Ge Ge Zr Zr Ge Ge Zr Zr Ge Ge Zr Zr Ge Ge Zr Zr Ge Ge Zr Zr Ge Ge Zr Zr Ge Ge Zr Zr Ge Ge Zr Zr Ge Ge Zr Zr Ge Ge Zr Zr Ge Ge Zr Zr Ge Ge Zr Zr Ge Ge Zr Zr Ge Ge Zr Zr Ge Ge Zr La S La S La S La S La S La S La S La S La S La S La S La S La S La S La S La S La S La S La S La S La S La S La S La S La S La S La S La S La S La S La S La S", "substrate_atoms": 84, "positions_from_the_learned_potential_A": [[-10.27, 3.17, 6.66], [-7.56, 2.32, 6.71], [-10.04, 5.8, 6.97], [-7.45, 4.99, 7.68], [-8.82, 0.03, 8.1], [-6.19, 7.36, 8.26], [-8.91, 2.67, 8.89], [-6.11, 1.84, 9.26], [-10.12, 5.01, 9.77], [-7.27, 4.18, 10.25], [-10.02, 7.62, 10.52], [-7.41, 6.82, 10.95], [-8.81, 1.84, 11.49], [-6.22, 1.05, 11.9], [-8.92, 4.49, 12.23], [-6.1, 3.69, 12.68], [-10.08, 6.81, 13.2], [-7.31, 6.02, 13.62], [-9.94, 1.35, 13.91], [-7.37, 0.53, 14.45], [-8.8, 3.71, 14.87], [-6.16, 2.9, 15.31], [-8.9, 6.24, 15.96], [-6.11, 5.54, 16.05], [-10.14, 0.56, 16.46], [-7.27, 7.85, 17.23], [-10.29, 3.28, 17.34], [-7.7, 2.47, 17.49], [-4.87, 3.17, 6.66], [-2.16, 2.32, 6.71], [-4.64, 5.8, 6.97], [-2.05, 4.99, 7.68], [-3.42, 0.03, 8.1], [-0.8, 7.36, 8.26], [-3.51, 2.67, 8.89], [-0.72, 1.84, 9.26], [-4.72, 5.01, 9.77], [-1.87, 4.18, 10.25], [-4.62, 7.62, 10.52], [-2.01, 6.82, 10.95], [-3.41, 1.84, 11.49], [-0.82, 1.05, 11.9], [-3.52, 4.49, 12.23], [-0.7, 3.69, 12.63], [-4.69, 6.82, 13.21], [-1.92, 6.01, 13.59], [-4.56, 1.37, 13.95], [-2.01, 0.52, 14.43], [-3.42, 3.73, 14.92], [-0.79, 2.89, 15.17], [-3.51, 6.34, 15.86], [-0.73, 5.53, 15.99], [-4.68, 0.62, 16.56], [-1.83, 7.87, 17.29], [-4.86, 3.2, 17.65], [-1.95, 2.47, 17.5], [-15.67, 3.17, 6.66], [-12.96, 2.32, 6.71], [-15.43, 5.8, 6.97], [-12.85, 4.99, 7.68], [-14.22, 0.03, 8.1], [-11.59, 7.36, 8.26], [-14.3, 2.67, 8.89], [-11.51, 1.84, 9.26], [-15.51, 5.01, 9.77], [-12.67, 4.18, 10.25], [-15.42, 7.62, 10.52], [-12.81, 6.82, 10.95], [-14.2, 1.84, 11.49], [-11.62, 1.05, 11.9], [-14.32, 4.49, 12.23], [-11.49, 3.69, 12.65], [-15.5, 6.8, 13.19], [-12.7, 6.01, 13.58], [-15.34, 1.35, 13.89], [-12.78, 0.51, 14.41], [-14.19, 3.7, 14.82], [-11.6, 2.89, 15.21], [-14.3, 6.26, 15.86], [-11.56, 5.56, 16.01], [-15.48, 0.55, 16.43], [-12.7, 7.9, 17.29], [-15.5, 3.19, 17.26], [-12.92, 2.52, 17.51], [-0.82, 7.21, 28.92], [-2.84, 5.19, 29.18], [-2.84, 5.19, 26.1], [-0.82, 7.21, 26.09], [-0.8, 7.2, 23.18], [-2.83, 5.2, 23.16], [-2.93, 5.35, 19.01], [-0.83, 7.1, 20.36], [-12.97, 7.21, 28.92], [-14.99, 5.19, 29.18], [-14.99, 5.19, 26.1], [-12.97, 7.21, 26.09], [-12.97, 7.21, 23.19], [-14.99, 5.18, 23.09], [-15.0, 5.36, 19.22], [-13.01, 7.19, 20.38], [-8.92, 7.21, 28.92], [-10.94, 5.19, 29.18], [-10.94, 5.19, 26.1], [-8.92, 7.21, 26.09], [-8.93, 7.2, 23.18], [-10.95, 5.18, 22.99], [-10.94, 5.25, 19.66], [-8.89, 7.15, 20.31], [-4.87, 7.21, 28.92], [-6.89, 5.19, 29.18], [-6.89, 5.19, 26.1], [-4.87, 7.21, 26.09], [-4.86, 7.19, 23.19], [-6.9, 5.2, 23.05], [-6.79, 5.19, 19.72], [-4.78, 7.11, 20.27], [-0.82, 3.17, 28.92], [-2.84, 1.15, 29.18], [-2.84, 1.15, 26.1], [-0.82, 3.17, 26.09], [-0.83, 3.2, 23.07], [-2.83, 1.15, 23.14], [-2.89, 1.1, 20.2], [-1.0, 3.28, 20.05], [-12.97, 3.17, 28.92], [-14.99, 1.15, 29.18], [-14.99, 1.15, 26.1], [-12.97, 3.17, 26.09], [-12.97, 3.18, 23.08], [-15.0, 1.17, 23.01], [-15.11, 1.2, 19.87], [-13.01, 3.24, 20.09], [-8.92, 3.17, 28.92], [-10.94, 1.15, 29.18], [-10.94, 1.15, 26.1], [-8.92, 3.17, 26.09], [-8.91, 3.18, 23.1], [-10.94, 1.16, 23.03], [-10.9, 1.16, 19.93], [-8.76, 3.15, 20.08], [-4.87, 3.17, 28.92], [-6.89, 1.15, 29.18], [-6.89, 1.15, 26.1], [-4.87, 3.17, 26.09], [-4.87, 3.19, 23.25], [-6.9, 1.14, 23.13], [-6.74, 1.08, 20.16], [-4.79, 3.29, 20.5]], "relaxed_positions_A": [[-10.27, 3.17, 6.66], [-7.56, 2.32, 6.71], [-10.04, 5.8, 6.97], [-7.45, 4.99, 7.68], [-8.82, 0.03, 8.1], [-6.19, 7.36, 8.26], [-8.91, 2.67, 8.89], [-6.11, 1.84, 9.26], [-10.12, 5.01, 9.77], [-7.27, 4.18, 10.25], [-10.02, 7.62, 10.52], [-7.41, 6.82, 10.95], [-8.81, 1.84, 11.49], [-6.22, 1.05, 11.9], [-8.92, 4.49, 12.23], [-6.11, 3.69, 12.68], [-10.09, 6.82, 13.2], [-7.32, 6.03, 13.63], [-9.96, 1.38, 13.91], [-7.39, 0.56, 14.43], [-8.79, 3.72, 14.88], [-6.16, 2.92, 15.33], [-8.88, 6.3, 15.9], [-6.1, 5.56, 16.05], [-10.13, 0.62, 16.46], [-7.26, 7.86, 17.24], [-10.26, 3.31, 17.38], [-7.67, 2.46, 17.53], [-4.87, 3.17, 6.66], [-2.16, 2.32, 6.71], [-4.64, 5.8, 6.97], [-2.05, 4.99, 7.68], [-3.42, 0.03, 8.1], [-0.8, 7.36, 8.26], [-3.51, 2.67, 8.89], [-0.72, 1.84, 9.26], [-4.72, 5.01, 9.77], [-1.87, 4.18, 10.25], [-4.62, 7.62, 10.52], [-2.01, 6.82, 10.95], [-3.41, 1.84, 11.49], [-0.82, 1.05, 11.9], [-3.52, 4.49, 12.23], [-0.7, 3.7, 12.64], [-4.7, 6.83, 13.22], [-1.93, 6.02, 13.61], [-4.57, 1.4, 13.96], [-2.01, 0.55, 14.44], [-3.39, 3.74, 14.92], [-0.76, 2.9, 15.2], [-3.51, 6.34, 15.88], [-0.7, 5.54, 15.99], [-4.69, 0.63, 16.58], [-1.83, 7.88, 17.27], [-4.8, 3.23, 17.6], [-1.91, 2.48, 17.53], [-15.67, 3.17, 6.66], [-12.96, 2.32, 6.71], [-15.43, 5.8, 6.97], [-12.85, 4.99, 7.68], [-14.22, 0.03, 8.1], [-11.59, 7.36, 8.26], [-14.3, 2.67, 8.89], [-11.51, 1.84, 9.26], [-15.51, 5.01, 9.77], [-12.67, 4.18, 10.25], [-15.42, 7.62, 10.52], [-12.81, 6.82, 10.95], [-14.2, 1.84, 11.49], [-11.62, 1.05, 11.9], [-14.32, 4.49, 12.23], [-11.5, 3.69, 12.65], [-15.49, 6.81, 13.2], [-12.72, 6.03, 13.6], [-15.35, 1.36, 13.9], [-12.79, 0.54, 14.43], [-14.17, 3.73, 14.84], [-11.59, 2.92, 15.25], [-14.26, 6.28, 15.9], [-11.53, 5.57, 16.03], [-15.47, 0.58, 16.44], [-12.66, 7.92, 17.25], [-15.46, 3.22, 17.29], [-12.89, 2.52, 17.57], [-0.8, 7.21, 28.93], [-2.83, 5.19, 29.19], [-2.82, 5.19, 26.1], [-0.8, 7.21, 26.1], [-0.79, 7.19, 23.21], [-2.82, 5.2, 23.17], [-2.89, 5.36, 19.0], [-0.82, 7.08, 20.39], [-12.95, 7.21, 28.93], [-14.97, 5.19, 29.19], [-14.97, 5.19, 26.1], [-12.95, 7.21, 26.1], [-12.96, 7.2, 23.22], [-14.97, 5.17, 23.07], [-14.99, 5.28, 19.38], [-12.99, 7.16, 20.4], [-8.9, 7.21, 28.93], [-10.92, 5.19, 29.19], [-10.92, 5.19, 26.1], [-8.9, 7.21, 26.1], [-8.91, 7.2, 23.21], [-10.92, 5.17, 23.01], [-10.9, 5.15, 19.83], [-8.87, 7.11, 20.35], [-4.85, 7.21, 28.93], [-6.87, 5.19, 29.19], [-6.87, 5.19, 26.1], [-4.85, 7.21, 26.1], [-4.84, 7.2, 23.2], [-6.88, 5.19, 23.04], [-6.76, 5.18, 19.81], [-4.75, 7.09, 20.29], [-0.8, 3.17, 28.93], [-2.83, 1.15, 29.19], [-2.82, 1.14, 26.1], [-0.8, 3.17, 26.1], [-0.82, 3.2, 23.13], [-2.81, 1.15, 23.16], [-2.88, 1.09, 20.23], [-0.98, 3.27, 20.1], [-12.95, 3.17, 28.93], [-14.97, 1.15, 29.19], [-14.97, 1.14, 26.1], [-12.95, 3.17, 26.1], [-12.96, 3.16, 23.13], [-14.99, 1.16, 23.03], [-15.11, 1.16, 19.96], [-13.0, 3.17, 20.16], [-8.9, 3.17, 28.93], [-10.92, 1.15, 29.19], [-10.92, 1.14, 26.1], [-8.9, 3.17, 26.1], [-8.88, 3.16, 23.13], [-10.92, 1.14, 23.03], [-10.86, 1.1, 19.97], [-8.73, 3.11, 20.13], [-4.85, 3.17, 28.93], [-6.87, 1.15, 29.19], [-6.87, 1.14, 26.1], [-4.85, 3.17, 26.1], [-4.84, 3.18, 23.27], [-6.87, 1.14, 23.14], [-6.72, 1.07, 20.19], [-4.74, 3.28, 20.52]], "largest_force_eV_per_A": 0.036}, "run_times": ["structure search with the learned potential PET-MAD and D3 (148 atoms): 252 s on 16 vCPUs (AMD EPYC).", "r²SCAN+rVV10 relaxation of a slab in our DFT code, 5 runs (64 to 148 atoms): 89 to 734 s each on 16 vCPUs (AMD EPYC, Intel Xeon).", "r²SCAN+rVV10 single point of a slab in our DFT code, 5 runs (64 to 148 atoms): 44 to 317 s each on 16 vCPUs (AMD EPYC, Intel Xeon)."]}